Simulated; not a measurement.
{"formula": "K2ZrWN4", "space_group": "I-4", "property": "electric field gradients and quadrupole couplings", "method": {"name": "r²SCAN", "program": "dft", "known_error": "In our tests on 74 crystals, 83 quadrupole couplings of various elements lay typically 10% from the measured ones, and within 25% four times in five, though small ones can be far off."}, "notes": ["The gradients are for atoms at rest. Vzz is the tensor's principal value of largest size. A coupling is the size of eQVzz/h, for the isotope's tabulated quadrupole moment Q (Stone, IAEA, INDC(NDS)-0833, 2021). A site's number counts its element's sites in the structure's order.", "Spin–orbit coupling is left out, which can move the gradients at and beside W. In our tests it moved some heavy elements' by next to nothing, and Bi's in Bi₂Se₃ by over half.", "We haven't compared a gradient at W with measurement, so the known error doesn't cover it.", "The remaining notes are on the crystal's structure and ground state.", "The gap in r²SCAN is typically 20 to 30% too narrow, by our tests."], "values": {"sites": {"K1": {"Vzz_1e21_V_per_m2": 2.09, "asymmetry": 0.0, "isotope": "39K", "quadrupole_coupling_size_MHz": 3.05, "highest_NQR_line_MHz": 1.53}, "K2": {"Vzz_1e21_V_per_m2": 1.98, "asymmetry": 0.0, "isotope": "39K", "quadrupole_coupling_size_MHz": 2.88, "highest_NQR_line_MHz": 1.44}, "Zr": {"Vzz_1e21_V_per_m2": 4.22, "asymmetry": 0.0, "isotope": "91Zr", "quadrupole_coupling_size_MHz": 18.0, "highest_NQR_line_MHz": 5.39}, "W": {"Vzz_1e21_V_per_m2": 6.35, "asymmetry": 0.0}, "N": {"Vzz_1e21_V_per_m2": -1.63, "asymmetry": 0.62, "Vzz_axis": "at 25° to its shortest bond (to W)", "isotope": "14N", "quadrupole_coupling_size_MHz": 0.807, "highest_NQR_line_MHz": 0.731}}}, "structure": {"cell": {"a": 5.867, "c": 8.661}, "sites": [["K", "2a", 0, 0, 0], ["K", "2c", 0, 0.5, 0.25], ["Zr", "2b", 0, 0, 0.5], ["W", "2d", 0, 0.5, 0.75], ["N", "8g", 0.1212, 0.2665, 0.6296]], "relaxed_in": "r²SCAN", "starting_structure": "a calculated one from the Open Quantum Materials Database"}, "ground_state": {"method": "r²SCAN", "program": "dft", "energy_above_hull_meV_per_atom": 0, "magnetic_order": "none"}, "notes_on_the_results": {"notes": ["By Löwdin's projections, N's p orbital along the axis of Vzz holds 1.40 electrons, and the two across it 1.46 each on average. These counts move charge from anions to cations, so they compare only between sites with like neighbours, and to about 0.03 electron. In our tests an imbalance of under 0.2 electron followed the gradient poorly."]}, "run_times": {"this_property": ["r²SCAN single point with electric field gradients (8 atoms, 245 k-points): 17 s on 4 vCPUs (Intel Xeon).", "r²SCAN single point (8 atoms, 245 k-points): 24 s on 4 vCPUs (Intel Xeon).", "Together these used 2.7 vCPU-minutes."]}}